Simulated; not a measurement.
{"formula": "Mg3Al", "space_group": "Imm2", "property": "electric field gradients and quadrupole couplings", "method": {"name": "r²SCAN", "program": "dft", "known_error": "In our tests on 74 crystals, 83 quadrupole couplings of various elements lay typically 10% from the measured ones, and within 25% four times in five, though small ones can be far off."}, "notes": ["The gradients are for atoms at rest. Vzz is the tensor's principal value of largest size. A coupling is the size of eQVzz/h, for the isotope's tabulated quadrupole moment Q (Stone, IAEA, INDC(NDS)-0833, 2021). A site's number counts its element's sites in the structure's order."], "caution": "Some of these results are doubtful; see the notes after them.", "values": {"sites": {"Mg1": {"Vzz_1e21_V_per_m2": -0.15, "asymmetry": 0.18, "isotope": "25Mg", "quadrupole_coupling_size_MHz": 0.706, "highest_NQR_line_MHz": 0.21}, "Mg2": {"Vzz_1e21_V_per_m2": 0.23, "asymmetry": 0.03, "isotope": "25Mg", "quadrupole_coupling_size_MHz": 1.11, "highest_NQR_line_MHz": 0.334}, "Al": {"Vzz_1e21_V_per_m2": 0.43, "asymmetry": 0.9, "Vzz_axis": "along a (towards a neighbouring Al)", "isotope": "27Al", "quadrupole_coupling_size_MHz": 1.53, "highest_NQR_line_MHz": 0.411}}}, "structure": {"cell": {"a": 3.079, "b": 10.055, "c": 5.344}, "sites": [["Mg", "2a", 0, 0, 0], ["Mg", "4d", 0, 0.2429, 0.3417], ["Al", "2b", 0, 0.5, 0.0123]], "relaxed_in": "r²SCAN", "starting_structure": "a calculated one from the Alexandria database"}, "ground_state": {"method": "r²SCAN", "program": "dft", "energy_above_hull_meV_per_atom": 45, "magnetic_order": "none"}, "notes_on_the_results": {"notes": ["By Löwdin's projections, Al's p orbital along the axis of Vzz holds 0.87 electrons, and the two across it 1.16 each on average. These counts move charge from anions to cations, so they compare only between sites with like neighbours, and to about 0.03 electron. In our tests such counts followed large changes of a gradient, but not always those of about 10%.", "At Mg1 and Mg2, a coarser mesh of k-points may change the gradient by up to a quarter, or by 0.04 × 10²¹ V/m² where it is small.", "Where the asymmetry is near 1, Vzz's sign and axis say little.", "The remaining notes are on the crystal's structure and ground state.", "Another structure of this formula, one from the Materials Project in space group P6_3/mmc, lies 26 meV per atom below the crystal."]}, "run_times": {"this_property": ["r²SCAN single point with electric field gradients, 2 runs (4 atoms): 18 s (5,184 k-points) and 23 s (12,960 k-points) on 16 vCPUs (Intel Xeon).", "r²SCAN single point (4 atoms, 3,000 k-points): 63 s on 4 vCPUs (Intel Xeon).", "Together these used 15 vCPU-minutes."]}}